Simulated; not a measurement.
{"formula": "C12H8CuMo3N4O11", "space_group": "P-1", "property": "relaxed structure and formation energy", "method": {"name": "r²SCAN+rVV10", "program": "dft", "known_error": "On molecular and organic crystals with hydrogen in our tests, none with a Hubbard U, it put 14 formation energies 0.1 eV per atom below their measured enthalpies, and made volumes 5% too small, on average. Its competing phases and elements may have used any of our builds. Put on one zero, their energies agreed within 0.13 meV per atom in nine of ten, but about one magnetic run in fifty ended in another state."}, "notes": ["The hull is built from a list of measured and predicted phases of these elements, in the same method. Most of those were relaxed by a learned potential and then loosely by DFT, which in a few left the potential's cell as it was.", "In our tests the cohesive energies of 22 transition metals missed by 0.4 eV per atom on average, and a compound carries its elements' errors in proportion.", "The formation energy leaves out zero-point energy, which matters with so much hydrogen.", "An organic compound can lie far above the hull and still keep, since its bonds change only over high barriers.", "The groups are judged by their atoms' distances, and leave out bonds to metals.", "A label such as Mo1 counts that element's sites, in the structure's order.", "Our list of phases has no other structure of this formula, so none was compared.", "r²SCAN binds monovalent Cu in oxides too weakly against divalent Cu and the metal, by about 0.1 eV for each Cu atom in our test against measurement. So it makes Cu₂O unstable against CuO and Cu, though the real one is stable.", "Without a U, the gap in r²SCAN+rVV10 of a compound with moments on an open d shell can be several times too narrow.", "r²SCAN+rVV10 can choose the wrong magnetic order, or give one to a crystal that really has none."], "values": {"formation_energy_eV_per_atom": -0.685, "energy_above_hull_meV_per_atom": 223, "cohesive_energy_eV_per_atom": 5.4, "band_gap_eV": 1.6, "gap_is_direct": true, "least_direct_gap_eV": 1.6, "density_g_per_cm3": 2.88, "volume_Å3_per_atom": 10.88, "magnetic_order": "antiferromagnetic", "kind_of_order_is_decided_in_this_method": true, "net_moment_μB_per_formula_unit": 0.0, "covalent_groups_of_non_metals_per_formula_unit": {"C12H8N4O": 1}, "dimensions_of_bonding": 2, "is_polar": false, "nearest_neighbours_Å": {"C–H": 1.08, "C–N": 1.3, "C–O": 1.36, "C–C": 1.38, "Mo–O": 1.69, "Cu–O": 1.95}, "neighbours": {"Cu": "4 O (1 at 1.95, 1 at 1.98 and 2 at 2.32 Å) and 2 N at 1.99 Å [CuO₄N₂ octahedron, uneven bonds, angles 83 to 103°]", "Mo1": "4 O at 1.71 to 1.86 Å [MoO₄ tetrahedron]", "Mo2": "5 O (4 at 1.70 to 1.93 and 1 at 2.18 Å) [distorted MoO₅ square pyramid]", "Mo3": "5 O at 1.69 to 2.12 Å [MoO₅ square pyramid]", "C1, C2, C4 and C7": "1 H at 1.08 to 1.09 Å, 1 N at 1.33 to 1.34 Å and 1 C at 1.38 to 1.39 Å (N–C–C 122°)", "C3, C6, C8 and C12": "1 H at 1.08 Å and 2 C at 1.38 to 1.40 Å (C–C–C 119°)", "C5 and C9": "1 N at 1.30 Å, 1 O at 1.36 Å and 1 C at 1.45 Å", "C10 and C11": "3 C at 1.39 to 1.45 Å", "O1 and O4": "1 Mo at 1.73 to 1.74 Å and 1 Cu at 2.32 Å (Mo–O–Cu 129 to 152°)", "O2 and O6": "1 Mo at 1.75 to 1.78 Å and 1 Cu at 1.95 to 1.98 Å (Mo–O–Cu 136 to 157°)", "O3": "2 Mo at 1.86 and 1.93 Å (174° apart)", "O5": "3 Mo (1 at 1.93, 1 at 2.12 and 1 at 2.18 Å)", "O7": "2 Mo at 1.90 and 1.91 Å (115° apart)", "O8, O9 and O10": "1 Mo at 1.69 to 1.71 Å", "O11": "2 C at 1.36 Å (104° apart)", "N1 and N4": "2 C at 1.33 to 1.34 Å (120° apart) and 1 Cu at 1.99 Å", "N2 and N3": "1 C at 1.30 Å and 1 N at 1.37 Å (C–N–N 107°)", "H1, H2, H3, H4, H5, H6, H7 and H8": "1 C at 1.08 to 1.09 Å"}, "shortest_distances_of_other_pairs_Å": {"Mo–Mo": 3.22, "Cu–Mo": 3.49}, "lowest_mixture_of_other_formulas": [{"formula": "NH4HCO3", "space_group": "Pccn", "share_of_atoms": 0.385, "formation_energy_eV_per_atom": -0.965, "structure_is_from": "the Materials Project"}, {"formula": "C", "share_of_atoms": 0.256}, {"formula": "MoO2", "space_group": "P2_1/c", "share_of_atoms": 0.231, "formation_energy_eV_per_atom": -2.156, "structure_is_from": "the Materials Project"}, {"formula": "N2", "space_group": "P4_2/mnm", "share_of_atoms": 0.051, "formation_energy_eV_per_atom": -0.047, "structure_is_from": "the Materials Project"}, {"formula": "C3H3O3N3", "space_group": "C2/c", "share_of_atoms": 0.051, "formation_energy_eV_per_atom": -0.711, "structure_is_from": "the Materials Project"}, {"formula": "Cu", "share_of_atoms": 0.026}], "energy_above_that_mixture_meV_per_atom": 223}, "structure": {"cell": {"a": 8.21, "b": 9.035, "c": 13.191, "alpha": 109.46, "beta": 93.36, "gamma": 110.21}, "sites": [["Cu", "2i", 0.0456, 0.082, 0.3169], ["Mo", "2i", 0.0456, 0.2719, 0.6097], ["Mo", "2i", 0.0482, 0.3335, 0.9411], ["Mo", "2i", 0.0973, 0.4006, 0.1984], ["C", "2i", 0.3, 0.0794, 0.8253], ["C", "2i", 0.3119, 0.0473, 0.6449], ["C", "2i", 0.3315, 0.6877, 0.6623], ["C", "2i", 0.3677, 0.1876, 0.2408], ["C", "2i", 0.3963, 0.7576, 0.8635], ["C", "2i", 0.3962, 0.6789, 0.5667], ["C", "2i", 0.4223, 0.26, 0.4283], ["C", "2i", 0.4173, 0.8391, 0.2276], ["C", "2i", 0.4272, 0.8055, 0.0351], ["C", "2i", 0.452, 0.7508, 0.7605], ["C", "2i", 0.4841, 0.1467, 0.8541], ["C", "2i", 0.4949, 0.1111, 0.667], ["O", "2i", 0.0194, 0.2713, 0.4779], ["O", "2i", 0.0244, 0.2409, 0.2516], ["O", "2i", 0.0363, 0.5721, 0.3018], ["O", "2i", 0.0532, 0.8607, 0.1674], ["O", "2i", 0.0616, 0.5293, 0.0958], ["O", "2i", 0.0738, 0.9386, 0.3966], ["O", "2i", 0.0817, 0.2512, 0.0535], ["O", "2i", 0.2568, 0.4154, 0.92], ["O", "2i", 0.2664, 0.3332, 0.6568], ["O", "2i", 0.3189, 0.4901, 0.2429], ["O", "2i", 0.479, 0.191, 0.0459], ["N", "2i", 0.2172, 0.0301, 0.7224], ["N", "2i", 0.2394, 0.7268, 0.8876], ["N", "2i", 0.2594, 0.759, 0.998], ["N", "2i", 0.3072, 0.1905, 0.3328], ["H", "2i", 0.1906, 0.6479, 0.6606], ["H", "2i", 0.217, 0.0611, 0.8846], ["H", "2i", 0.2373, 0.0078, 0.5635], ["H", "2i", 0.2693, 0.1315, 0.166], ["H", "2i", 0.2748, 0.791, 0.2087], ["H", "2i", 0.3065, 0.6247, 0.4883], ["H", "2i", 0.3669, 0.2655, 0.5015], ["H", "2i", 0.4323, 0.8772, 0.3977]], "relaxed_in": "r²SCAN+rVV10", "before_relaxation": {"source": "a measured one from the Crystallography Open Database", "space_group": "P-1", "cell": {"a": 8.295, "b": 9.142, "c": 13.27, "alpha": 109.2, "beta": 93.72, "gamma": 109.83}, "sites": [["Cu", "2i", 0.0449, 0.0835, 0.3169], ["Mo", "2i", 0.0468, 0.2713, 0.6122], ["Mo", "2i", 0.0468, 0.3347, 0.9446], ["Mo", "2i", 0.0927, 0.4028, 0.1999], ["C", "2i", 0.2996, 0.0762, 0.8267], ["C", "2i", 0.3122, 0.0442, 0.6477], ["C", "2i", 0.3366, 0.6881, 0.6618], ["C", "2i", 0.3674, 0.1871, 0.2408], ["C", "2i", 0.3986, 0.7566, 0.8631], ["C", "2i", 0.4017, 0.681, 0.5675], ["C", "2i", 0.4204, 0.257, 0.4263], ["C", "2i", 0.4202, 0.8367, 0.2249], ["C", "2i", 0.4284, 0.8033, 0.0326], ["C", "2i", 0.4557, 0.7514, 0.7595], ["C", "2i", 0.4809, 0.1469, 0.8555], ["C", "2i", 0.4917, 0.1116, 0.67], ["O", "2i", 0.022, 0.2664, 0.4802], ["O", "2i", 0.0247, 0.2475, 0.2546], ["O", "2i", 0.0328, 0.5722, 0.3021], ["O", "2i", 0.0515, 0.8561, 0.162], ["O", "2i", 0.058, 0.5278, 0.0966], ["O", "2i", 0.0692, 0.9333, 0.3908], ["O", "2i", 0.0759, 0.2515, 0.0571], ["O", "2i", 0.2531, 0.4109, 0.9251], ["O", "2i", 0.2648, 0.3322, 0.6595], ["O", "2i", 0.3106, 0.4913, 0.2438], ["O", "2i", 0.4768, 0.1905, 0.0468], ["N", "2i", 0.217, 0.0268, 0.7248], ["N", "2i", 0.2428, 0.722, 0.884], ["N", "2i", 0.2628, 0.7545, 0.9963], ["N", "2i", 0.3052, 0.1881, 0.3314], ["H", "2i", 0.2168, 0.6517, 0.66], ["H", "2i", 0.2345, 0.0631, 0.8799], ["H", "2i", 0.2538, 0.0092, 0.5765], ["H", "2i", 0.2884, 0.1431, 0.1753], ["H", "2i", 0.2986, 0.7922, 0.2078], ["H", "2i", 0.3256, 0.6346, 0.5006], ["H", "2i", 0.3781, 0.2631, 0.4902], ["H", "2i", 0.4468, 0.8777, 0.3851]]}}, "measured": ["Measured at 291 K: a = 8.295 Å, b = 9.142 Å, c = 13.270 Å, α = 109.20°, β = 93.72° and γ = 109.83° (Dui et al., Dalton transactions, 2015; COD 7035044). The relaxed volume is 3.1% smaller. In the measured cell, the relaxed fractional coordinates put every atom but H within 0.10 Å of its measured place, and every H within 0.22 Å. A measured place of H is often rough, above all where it was found with X-rays, which hardly see H and put it too near the atom that it is bonded to."], "notes_on_the_results": {"notes": ["DFT reaches this structure both by itself and after a learned potential has taken the relaxation's first steps. No distortion of lower symmetry was looked for, except any that an order of spins or orbitals brings, so the crystal may be unstable against one.", "The lowest orders that were compared lie within 1 meV per magnetic atom of each other, so in this method the crystal would order only below about 10 K, if at all, unless other pairs of spins couple more strongly.", "Through its 4 O and 2 N, Cu shares corners with 4 Mo. Through its 4 O, Mo1 shares corners with 2 Cu and 1 Mo (Mo–O–Mo 174°). Through its 5 O, Mo2 shares edges with 2 Mo, and corners with 1 Cu and 1 Mo (Mo–O–Mo 149°). Through its 5 O, Mo3 shares an edge with 1 Mo, and corners with 1 Cu and 2 Mo (Mo–O–Mo 149 to 174°). That count leaves out C.", "The strongest bonds, judged by their lengths, form layers, and the shortest contact between those is O–H at 2.21 Å. Between atoms other than H it is Mo–N at 2.61 Å.", "The formation energy is relative to fcc Cu, bcc Mo, graphite, O₂ molecules, N₂ molecules and H₂ molecules.", "The band gap is direct, at the zone-boundary point k = (0.5, −0.5, 0). The valence bands are as high at the zone-boundary point k = (0, 0.5, 0), to within 0.01 eV. The conduction bands are as low at the zone-boundary point k = (0.5, 0, −0.5), to within 0.01 eV. Here k is in the reciprocal axes of the conventional cell."]}, "run_times": {"relaxation_and_ground_state": ["The learned potential PET-MAD, first guess at the structure, which DFT may not use (78 atoms): 61 s on 4 vCPUs (AMD EPYC).", "r²SCAN+rVV10 single point, 27 runs: from 13 s (78 atoms, 12 k-points, light settings) to 2.8 min (78 atoms, 60 k-points, spin-polarised) on 16 vCPUs, summing to 17 min.", "r²SCAN+rVV10 relaxation, 2 runs (78 atoms, 12 k-points, spin-polarised): 64 s (10 steps) and 72 s (9 steps) on 16 vCPUs (AMD EPYC).", "r²SCAN+rVV10 single point with band energies, 2 runs (78 atoms, 60 k-points, spin-polarised): 4.3 min (bands at 68 k-points) and 4.8 min (bands at 95 k-points) on 16 vCPUs (AMD EPYC).", "Together these used 7.6 vCPU-hours."]}}